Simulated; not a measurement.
{"formula": "Nb2S", "space_group": "C2/m", "property": "band gap", "method": {"name": "HSE06, without phonons or spin–orbit coupling", "program": "dft", "known_error": "In our tests HSE06 closed several narrow gaps, of up to 0.3 eV, and an optical one of 0.75 eV. A zero can also be false where the real crystal has a lower symmetry."}, "notes": ["The calculation keeps the crystal's symmetry, so it could miss a gap that needs orbitals or charges to order, or atoms to pair."], "structure": {"cell": {"a": 13.764, "b": 3.367, "c": 9.159, "beta": 93.18}, "sites": [["Nb", "4i", 0.081, 0, 0.3893], ["Nb", "4i", 0.2113, 0, 0.1193], ["Nb", "4i", 0.2593, 0, 0.6232], ["Nb", "4i", 0.4111, 0, 0.3442], ["S", "4i", 0.1504, 0, 0.8568], ["S", "4i", 0.4224, 0, 0.8121]], "relaxed_in": "r²SCAN", "starting_structure": "a calculated one from the Alexandria database"}, "values": {"band_gap_eV": 0.0}, "ground_state": {"method": "r²SCAN", "program": "dft", "energy_above_hull_meV_per_atom": 16, "band_gap_eV": 0.0, "magnetic_order": "none"}, "run_times": {"this_property": ["HSE06 single point with band energies (12 atoms, 80 k-points, bands at 12 k-points): 3.4 min on 16 vCPUs (AMD EPYC).", "HSE06 single point (12 atoms, 80 k-points): 79 s on 16 vCPUs (AMD EPYC).", "Together these used 75 vCPU-minutes."]}}